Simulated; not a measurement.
{"formula": "BaCoIn6", "space_group": "P4/mmm", "property": "magnetic ground state among collinear orders", "method": {"name": "r²SCAN", "program": "dft", "known_error": "On metals of V to Ni other than oxides and halides in our tests, it told rightly whether a magnet has a net moment or is an antiferromagnet in 82 of 96, made strong magnets' net moments 14% too large on average, and gave moments to 13 of 22 that have no magnetic order. Its competing phases and elements may have used any of our builds. Put on one zero, their energies agreed within 0.13 meV per atom in nine of ten, but about one magnetic run in fifty ended in another state."}, "notes": ["The moments are spins alone, and a site's is that within a sphere whose radius is about 0.4 of its atom's shortest bond.", "r²SCAN puts the magnetic metals Cr, Fe and Co too low in energy beside many of their compounds, so one that has been made can seem unstable, most of all where that element is among its competing phases.", "Plain r²SCAN's moments in the antiferromagnetic metals that we tested were about right where the measured ones are large, but 1 to 2 μB too high where those are about 2 μB or less. Plain r²SCAN also gives moments, small or large, to many metals that have no magnetic order."], "caution": "Some of these results are doubtful; see the notes after them.", "values": {"magnetic_order": "antiferromagnetic", "kind_of_order_is_decided_in_this_method": true, "net_moment_μB_per_formula_unit": 0.0, "site_moments_μB": {"Co": [1.74, -1.74]}, "list_of_orders": [{"order": "the ground state's order (spins opposed in all of the Co–Co pairs at 4.81 Å and none at 9.08 Å)", "energy_meV_per_magnetic_atom": -117}, {"order": "spins opposed in all of the Co–Co pairs at 4.81 Å and all at 9.08 Å", "energy_meV_per_magnetic_atom": -92}, {"order": "spins opposed in half of the Co–Co pairs at 4.81 Å and all at 9.08 Å", "energy_meV_per_magnetic_atom": -62}, {"order": "spins opposed in none of the Co–Co pairs at 4.81 Å and all at 9.08 Å", "energy_meV_per_magnetic_atom": -3.3}, {"order": "parallel spins", "energy_meV_per_magnetic_atom": 0}]}, "structure": {"cell": {"a": 4.811, "c": 9.082}, "sites": [["Ba", "1a", 0, 0, 0], ["Co", "1b", 0, 0, 0.5], ["In", "2h", 0.5, 0.5, 0.1536], ["In", "4i", 0, 0.5, 0.3391]], "relaxed_in": "r²SCAN", "starting_structure": "a guess, made by putting other elements into a known structure and scaling its cell"}, "ground_state": {"method": "r²SCAN", "program": "dft", "energy_above_hull_meV_per_atom": 63}, "notes_on_the_results": {"notes": ["By their coarse meshes of k-points, the list's energies can be several meV off.", "Spins are opposed in all of the Co–Co pairs at 4.81 Å. The spins form alternating (110) layers, 3.4 Å apart. Only some starts reach its moments, and DFT often gives such a metal moments that the real one lacks, so this one's may not be real.", "This is the lowest state found from 13 collinear starts. The list's distances and energies, per Co, are from rougher runs with fewer k-points, on one structure close to the final one. With the two compared states relaxed and with the full k-points, this state lies 102 meV per Co below parallel spins."]}}